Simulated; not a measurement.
{"formula": "CaAgSbTe3", "space_group": "P2_1/m", "property": "point defect", "of": {"defect": "Ag on Ca's site"}, "method": {"name": "r²SCAN+rVV10 supercell at one k-point, searched from several starting structures in PBEsol, corrected for its size, and set against HSE06's band edges", "program": "VASP 6.6.1, with our DFT code for the band edges and the permittivity, and pydefect 0.10.1 for the correction"}, "notes": ["Charges from +1 to −3 were calculated, in a supercell of 48 atoms whose images lie 11.6 Å apart. There, at one mean-value k-point, away from Γ, VASP relaxed 20 defect structures with PBEsol, and then, with r²SCAN+rVV10, the best at each charge that the defect held. A relaxation stops, often at its first step in the second functional, once it is predicted to gain under 4 meV more in the first or 8 meV in the second, and that gain is counted. One that runs out of steps may have up to 50 meV left. The size correction (after Kumagai and Oba) uses a static permittivity of 28 to 100 by axis.", "Where Ag has a partly filled d or f shell, its levels are less sure, since r²SCAN misplaces such a shell.", "The remaining notes are on the crystal's structure and ground state.", "r²SCAN+rVV10 puts Cu's and Ag's filled d levels too high, so such a compound's gap is typically 0.6 to 1.1 eV too narrow, and can close.", "With spin–orbit coupling a gap in r²SCAN+rVV10 is usually too narrow, so it needn't be nearer the real one than the gap without."], "caution": "Some of these results are doubtful; see the notes after them.", "values": {"host_band_gap_eV": 1.22, "stable_charges": [0, -1], "transition_levels": [{"charges": "0/-1", "above_valence_band_eV": 0.0, "below_conduction_band_eV": 1.21, "kind": "shallow acceptor"}], "formation_energy_with_fermi_level_at_valence_band_top_eV": {"0": 0.37, "-1": 0.37, "-2": 2.01, "-3": 3.38}, "formation_energy_with_fermi_level_in_mid_gap_eV": -0.24, "growth_for_these_energies": {"favours_the_defect": "most", "chemical_potentials_from_elements_at_0_K_eV": {"Ag": -0.06, "Ca": -3.74}, "in_equilibrium_with": ["the phases into which the crystal would decompose, in its place", "solid CaTe from the Materials Project", "solid Sb₂Te₃ from the Materials Project", "solid AgSb₆Te₁₀ (structure by analogy)"]}, "opposite_growth": {"chemical_potentials_from_elements_at_0_K_eV": {"Ag": -0.01, "Ca": -3.64}, "in_equilibrium_with": ["the phases into which the crystal would decompose, in its place", "elemental Sb", "solid Ag₂Te from the Materials Project", "solid CaTe from the Materials Project", "solid Sb₂Te₃ from the Materials Project"], "adds_to_formation_energy_eV": 0.05}}, "structure": {"cell": {"a": 8.771, "b": 4.334, "c": 9.632, "beta": 102}, "sites": [["Ag", "2e", 0.0758, 0.25, 0.0797], ["Ca", "2e", 0.1802, 0.25, 0.7575], ["Sb", "2e", 0.6698, 0.25, 0.6532], ["Te", "2e", 0.0972, 0.25, 0.3831], ["Te", "2e", 0.5792, 0.25, 0.3379], ["Te", "2e", 0.7372, 0.25, 0.9901]], "relaxed_in": "r²SCAN+rVV10", "starting_structure": "a calculated one from the Alexandria database"}, "ground_state": {"method": "r²SCAN+rVV10", "program": "our DFT code", "energy_above_hull_meV_per_atom": 73, "magnetic_order": "none"}, "notes_on_the_results": {"notes": ["Aligned by the mean electrostatic potential, HSE06's valence-band top lies 0.26 eV below r²SCAN+rVV10's, and its conduction-band bottom 0.06 eV above r²SCAN+rVV10's, whose gap is 0.90 eV with the supercell's settings. These values leave out spin–orbit coupling, which narrows the ground state's gap by 0.22 eV. Unless it is said below, a deep level stays put while those edges move, so its depth changes by that edge's shift.", "The level (0/−1) is shallow: no deeper state of its hole was found by a search that began in PBEsol, and a hydrogen-like model with a calculated band mass of 0.52 free-electron masses binds it by under 0.01 eV.", "At a charge of −1, it has 5 Te at 2.89 to 3.05 Å and 1 Ag at 3.42 Å, where Ca had 7 Te at 3.22 to 3.53 Å and 3 Ag at 3.41 to 3.70 Å (of which 2 Ag are now 4.61 Å away and 3 Te are now 5.05 Å away), and lies 2.0 Å off the site.", "At a charge of −3 it or the atoms near it can rearrange, but the best such structure that was found misses being stable by 0.57 eV where it comes nearest: it has 5 Te at 2.77 to 3.46 Å and 1 Ag at 3.53 Å, where Ca had 7 Te at 3.22 to 3.53 Å and 3 Ag at 3.41 to 3.70 Å (of which 2 Ag are now 3.76 to 4.34 Å away and 2 Te are now 3.52 to 4.10 Å away), and lies 0.8 Å off the site, and one Te atom has moved 1.0 Å towards the defect's site.", "These energies put the crystal 73 meV per atom above its competing phases of other formulas, so it is taken as level with them, which narrows the chemical potentials' range or fixes them.", "With the Fermi level at the valence-band top, the formation energy is 0.64 eV at a charge of +1. By these runs that charge is never stable, and in a larger cell the defect may not keep it.", "With the Fermi level less than 0.85 eV below the conduction-band bottom its energy is below zero, so it would form until it had pushed the Fermi level back. No growth is in equilibrium with so unstable a crystal. Its own atoms' chemical potentials are on average 0.07 eV higher than those that are used, and one element's may be many times that, which would shift the formation energies, but not the levels.", "At a charge of −2, where it isn't stable, the last carriers may be the band's own, which only so small a cell holds near the defect. At a charge of −1 it has moved so far that it is really an interstitial beside a vacancy. Only the nearest neighbours are listed, so longer bonds may be left out."], "on_the_method": {"known_error": "This sort of defect wasn't checked systematically, but donors' levels deeper than 0.1 eV were 0.4 eV from measured ones on average, and anion vacancies' 0.6 eV; formation energies were 0.5 eV off for Schottky and Frenkel pairs, nearly all in halides, and a like calculation of neutral oxygen vacancies was 0.8 eV off."}}, "run_times": {"this_property": ["Our DFT code, r²SCAN single point, 2 runs (12 atoms): 12 s (30 k-points) and 23 s (120 k-points) on 4 vCPUs (AMD EPYC).", "Our DFT code, r²SCAN single point with band energies (12 atoms, 72 k-points, bands at 92 k-points): 21 s on 16 vCPUs (AMD EPYC).", "Our DFT code, r²SCAN single point with band energies, 3 runs (12 atoms): from 26 s (72 k-points, bands at 21 k-points) to 33 s (70 k-points, bands at 4 k-points) on 4 vCPUs, summing to 88 s.", "Our DFT code, HSE06 single point with band energies (12 atoms, 48 k-points, bands at 4 k-points): 3.1 min on 16 vCPUs (AMD EPYC).", "Our DFT code, HSE06 single point (12 atoms, 48 k-points): 1.9 min on 16 vCPUs (AMD EPYC).", "Our DFT code, r²SCAN DFPT Γ-point phonons, permittivity and Born charges with their ground state (12 atoms, 72 k-points, 216-point k-mesh for the density and further k-points of its own for the field's response): 8.4 min on 16 vCPUs (Intel Xeon).", "pydefect, finite-size charge corrections, 20 runs: 2 to 3 s each on 4 vCPUs (Intel Xeon), summing to 46 s.", "Its runs, timed or not, include those on the perfect crystal, and any on an element, but not those behind its hull of competing phases."]}}